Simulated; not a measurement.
{"material": "amorphous Si₆₆Mg₃₄ oxynitride with 52% N", "family": "silicate glasses and oxynitrides", "design": {"base": "Si", "second": "Mg", "second_percent": 34, "third": null, "third_percent": 0, "fourth": null, "fourth_percent": 0, "nitrogen": 52}, "nominal_atomic_percent": {"Mg": 14.67, "N": 29.56, "O": 27.29, "Si": 28.48}, "method": "The learned potential PET-MAD-S 1.6 cooled 6 melts of about 102 atoms (starting temperature 3700 to 4000 K) at 82 to 88 K/ps, with its pressure corrected to DFT's, to 45% of their starting temperature, and then to 300 K in a few ps. r²SCAN+rVV10 then relaxed each glass's atoms and volume at 0 K. Springs kept the hot anions from pairing. So fast a quench leaves more disorder than a real glass has, and the composition may really crystallise or unmix. VASP then calculated the cells in r²SCAN+rVV10 at one k-point, without spin. A cell counts as relaxed if no force is over 0.15 eV/Å. A learned potential proposes how the ions follow a strain or a field, and directions in which it slides are pinned. That can leave one cell's modulus a fifth too high. The moduli are Voigt's averages, an upper bound. Neighbours are counted within 1.32 times the cation's usual distance to its three nearest anions, and their means are over the cations. The mean bond length averages each kind of bond's median. The formation energy is from the elements' crystals and molecules, whose runs had their own cutoff and k-meshes, with no correction. The electrons' responses are plain r²SCAN's. The spectrum is of independent electrons on a finer mesh, with the empty bands raised by HSE06's shift. Tauc's line is fitted where α is 30,000 to 200,000 per cm, and no gap is given where it ends well below the cells' lowest transitions. The index is at 633 nm, from ε∞ in a finite field, with that spectrum's dispersion.", "check_against_measurements": {"summary": "Against measurements on dense films and bulk glasses of oxides and oxynitrides, this method's mean error, and its root-mean-square error in a change, were: density 1% low and 5% (45 cases); Young's modulus 18% low and 21% (29 cases); index 1% high and 3% (34 cases); dielectric constant κ 3% low and 37% (76 cases); Tauc gap 13% low and 23% (31 cases, and 1 with no value). Over amorphous materials of all sorts, they were 1% high and 2% for 50 bond lengths, and 1% high and 13% for 53 coordination numbers. No formation energy or thermal conductivity was compared.", "properties": {"density": {"bar": "met", "least_change_taken_as_resolved": "12%"}, "Young's modulus": {"bar": "missed, with an error in a change of 21% (23% among films), against a bar of 11% and 64% for predicting no change", "least_change_taken_as_resolved": "26%"}, "refractive index": {"bar": "missed, with an error in a change of 4.1% among films, against a bar of 3.5% and 19% for predicting no change", "least_change_taken_as_resolved": "7%"}, "dielectric constant κ": {"bar": "missed, with an error in a change of 37% (45% among films), against a bar of 15% and 90% for predicting no change", "least_change_taken_as_resolved": "57%"}, "Tauc gap": {"bar": "missed, with an error in a change of 23%, against a bar of 9% and 39% for predicting no change", "least_change_taken_as_resolved": "26%"}, "mean bond length": {"bar": "missed, with an error in a change of 2.7% among films, against a bar of 2% and 22% for predicting no change", "least_change_taken_as_resolved": "4%"}, "mean coordination number": {"bar": "missed, with an error in a change of 13% (15% among films), against a bar of 10% and 69% for predicting no change", "least_change_taken_as_resolved": "17%"}}}, "density_g_per_cm3": {"mean": 2.888, "standard_error": 0.016, "cells": 6}, "youngs_modulus_gpa": {"mean": 155.667, "standard_error": 2.5, "cells": 6}, "refractive_index": {"mean": 1.814, "standard_error": 0.006, "cells": 4}, "static_dielectric_constant": {"mean": 9.043, "standard_error": 0.488, "cells": 4}, "tauc_gap_ev": {"mean": 5.132, "standard_error": 0.049, "cells": 4}, "mean_coordination": {"mean": 4.304, "standard_error": 0.047, "cells": 6}, "mean_bond_length_angstrom": {"mean": 1.861, "standard_error": 0.005, "cells": 6}, "formation_energy_ev_per_atom": {"mean": -1.964, "standard_error": 0.008, "cells": 6}, "reuss_lower_bound_on_youngs_modulus_gpa": 147.27, "neighbours": {"Mg": {"N": {"number": 2.461, "median_distance_angstrom": 2.17}, "O": {"number": 2.427, "median_distance_angstrom": 2.075}}, "N": {"Mg": {"number": 1.217, "median_distance_angstrom": 2.17}, "Si": {"number": 2.378, "median_distance_angstrom": 1.727}}, "O": {"Mg": {"number": 1.293, "median_distance_angstrom": 2.075}, "Si": {"number": 1.611, "median_distance_angstrom": 1.651}}, "Si": {"N": {"number": 2.46, "median_distance_angstrom": 1.727}, "O": {"number": 1.546, "median_distance_angstrom": 1.651}}}, "spectrum": {"note": "Near and below the gap it includes the defect states that so fast a quench leaves.", "photon_energy_ev": [4.1, 4.6, 5.1, 5.6, 6.1, 6.6, 7.1, 7.6, 8.1], "epsilon_2": [0.001, 0.011, 0.053, 0.141, 0.316, 0.62, 1.069, 1.65, 2.197]}, "notes_on_the_results": {"remarks": ["HSE06's highest filled and lowest empty levels at Γ, which may be a defect's, lie 4.28, 3.99, 4.26, 4.38 eV apart in the cells. It puts the six levels on each side of the gap 0.93 eV further apart, on average, than r²SCAN does.", "Tauc's line is fitted to the cells' mean r²SCAN spectrum of independent electrons, raised by that much, where α is 30,000 to 200,000 cm⁻¹. α first reaches 10,000 cm⁻¹ at 5.35 eV and 100,000 cm⁻¹ at 6.65 eV.", "The cells' own indices are 1.813, 1.800, 1.831, 1.813, and those cells' mean density is 2.894 g/cm³."]}, "run_times": ["melt and quench on the learned potential PET-MAD-S 1.6 (with VASP's single points, to correct its pressure), 6 runs (100 to 102 atoms): 5,086 to 6,679 s each on 4 vCPUs (AMD EPYC).", "r²SCAN+rVV10 relaxation in VASP, 6 runs (100 to 102 atoms): 227 to 506 s each on 16 vCPUs (AMD EPYC, Intel Xeon).", "r²SCAN response to a field in VASP, 4 runs (100 to 102 atoms): 449 to 1,122 s each on 16 vCPUs (AMD EPYC, Intel Xeon).", "r²SCAN+rVV10 force constants in VASP, 4 runs (100 to 102 atoms): 356 to 577 s each on 16 vCPUs (AMD EPYC).", "r²SCAN+rVV10 elastic constants in VASP, 6 runs (100 to 102 atoms): 601 to 1,084 s each on 16 vCPUs (AMD EPYC, Intel Xeon).", "HSE06 levels in VASP, 4 runs (100 to 102 atoms): 115 to 190 s each on 16 vCPUs (AMD EPYC).", "r²SCAN optical spectrum in VASP, 4 runs (100 to 102 atoms): 376 to 734 s each on 16 vCPUs (AMD EPYC)."]}